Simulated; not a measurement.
{"formula": "Zr2TaRu3", "space_group": "Cmmm", "property": "relaxed structure and formation energy", "method": {"name": "r²SCAN", "program": "dft", "known_error": "On alloys and other crystals with few anions or none in our tests, it missed measured formation enthalpies by 0.05 eV per atom and volumes by 1.5% on average. Its competing phases and elements may have used any of our builds. Put on one zero, their energies agreed within 0.13 meV per atom in nine of ten, but about one magnetic run in fifty ended in another state."}, "notes": ["A learned potential took the relaxation's first steps, and DFT finished it. No distortion of lower symmetry was looked for, except any that an order of spins or orbitals brings, so the crystal may be unstable against one.", "The values with spin–orbit coupling rest on a further run, with no atom moved. All the others leave it out.", "The hull is built from a list of measured and predicted phases of these elements, in the same method. Most of those were relaxed by a learned potential and then loosely by DFT, which in a few left the potential's cell as it was.", "In our tests the cohesive energies of 22 transition metals missed by 0.4 eV per atom on average, and a compound carries its elements' errors in proportion.", "The states at the Fermi level are averaged over about 0.1 eV.", "A label such as Ru1 counts that element's sites, in the structure's order.", "The formation energy is relative to ω-Zr (lower in r²SCAN than its usual form), bcc Ta and hcp Ru.", "Our list of phases has no other structure of this formula, so none was compared."], "structure": {"cell": {"a": 4.566, "b": 13.666, "c": 3.212}, "sites": [["Zr", "4i", 0, 0.3348, 0], ["Ta", "2a", 0, 0, 0], ["Ru", "2c", 0.5, 0, 0.5], ["Ru", "4j", 0, 0.161, 0.5]], "relaxed_in": "r²SCAN", "before_relaxation": {"source": "a calculated one from the Alexandria database", "space_group": "Cmmm", "cell": {"a": 4.61, "b": 13.794, "c": 3.213}, "sites": [["Zr", "4i", 0, 0.3344, 0], ["Ta", "2a", 0, 0, 0], ["Ru", "2c", 0.5, 0, 0.5], ["Ru", "4j", 0, 0.1599, 0.5]]}}, "values": {"formation_energy_eV_per_atom": -0.593, "energy_above_hull_meV_per_atom": 30, "cohesive_energy_eV_per_atom": 6.96, "band_gap_eV": 0.0, "states_at_fermi_level_per_eV_per_atom": 0.54, "unenhanced_sommerfeld_coefficient_mJ_per_K2_per_mol_of_atoms": 1.26, "density_g_per_cm3": 11.04, "volume_Å3_per_atom": 16.71, "magnetic_order": "none", "formation_energy_with_spin_orbit_eV_per_atom": -0.596, "band_gap_with_spin_orbit_eV": 0.0, "states_at_fermi_level_with_spin_orbit_per_eV_per_atom": 0.54, "dimensions_of_bonding": 3, "is_polar": false, "nearest_neighbours_Å": {"Ta–Ru": 2.72, "Zr–Ru": 2.77}, "neighbours": {"Zr": "8 Ru (2 at 2.77, 4 at 2.79 and 2 at 2.87 Å), 2 Ta at 3.21 Å and 4 Zr (2 at 3.21 and 2 at 3.25 Å)", "Ta": "8 Ru (4 at 2.72 and 4 at 2.79 Å), 4 Zr at 3.21 Å and 2 Ta at 3.21 Å", "Ru1": "4 Zr at 2.77 Å, 4 Ta at 2.79 Å and 6 Ru (4 at 3.17 and 2 at 3.21 Å)", "Ru2": "2 Ta at 2.72 Å, 6 Zr (4 at 2.79 and 2 at 2.87 Å) and 4 Ru (2 at 3.17 and 2 at 3.21 Å)"}, "lowest_mixture_of_other_formulas": [{"formula": "ZrRu", "space_group": "Pm-3m", "share_of_atoms": 0.667, "formation_energy_eV_per_atom": -0.72, "structure_is_from": "the Materials Project"}, {"formula": "TaRu", "space_group": "P2/m", "share_of_atoms": 0.333, "formation_energy_eV_per_atom": -0.429, "structure_is_from": "our own calculations"}], "energy_above_that_mixture_meV_per_atom": 30}, "notes_on_the_results": {"notes": ["No lower state came from starting with parallel or opposed spins."]}, "run_times": {"relaxation_and_ground_state": ["The learned potential PET-MAD, first guess at the structure, which DFT may not use (6 atoms): 23 s on 4 vCPUs (Intel Xeon).", "r²SCAN single point, 12 runs: from 8 s (6 atoms, 320 k-points, light settings) to 28 s (12 atoms, 160 k-points, spin-polarised, light settings) on 4 vCPUs (AMD EPYC), summing to 3.4 min.", "r²SCAN relaxation (6 atoms, 384 k-points, 6 steps): 24 s on 4 vCPUs (Intel Xeon).", "r²SCAN single point with band energies (6 atoms, 432 k-points, bands at 359 k-points): 8 s on 16 vCPUs (AMD EPYC).", "r²SCAN single point with density of states (6 atoms, 243 k-points, 1,944-point k-mesh for the density of states): 13 s on 4 vCPUs (AMD EPYC).", "r²SCAN+SOC single point with density of states (6 atoms, 243 k-points, 1,944-point k-mesh for the density of states): 19 s on 16 vCPUs (AMD EPYC).", "Together these used 25 vCPU-minutes."]}}